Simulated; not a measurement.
{"formula": "Cs2CrH4F10", "space_group": "P2_1/c", "property": "refractive index and optical absorption", "method": {"name": "r²SCAN+U by independent particles, moved to HSE06's gap, without excitons, local fields, phonons or spin–orbit coupling", "program": "dft", "known_error": "We have no test on magnets, and in our tests on 54 other crystals with direct gaps over 1.2 eV, it missed the refractive index measured below the gap by 3% on average."}, "notes": ["The onsets share the error of HSE06's gap. In our tests on 44 magnetic insulators of 3d metals, HSE06 missed the measured gap, mostly an edge of absorption, by 0.7 eV on average, and was usually too wide.", "Coordinates of k are in the reciprocal axes of the conventional cell.", "The remaining notes are on the crystal's structure and ground state.", "In our tests on five chlorides and bromides, the gap in r²SCAN with a U was up to 1.5 eV too narrow. We have tested no fluoride, whose gap may be several eV too narrow.", "r²SCAN+U can choose the wrong magnetic order, or give one to a crystal that really has none."], "caution": "Some of these results are doubtful; see the notes after them.", "values": {"refractive_index_at_long_wavelengths": 1.46, "electronic_permittivity": 2.14, "refractive_index_at_589_nm": 1.48, "refractive_index_at_589_nm_by_polarisation": {"along c": 1.43, "along b": 1.48, "perpendicular to the bc plane": 1.51}, "birefringence_at_long_wavelengths": 0.072, "birefringence_at_589_nm": 0.079, "abbe_number": 51, "onset_of_direct_absorption_at_1_per_μm_eV": 5.09, "onset_above_band_gap_eV": 1.75, "onset_of_direct_absorption_at_10_per_μm_eV": 5.3, "direct_absorption_at_589_nm_per_μm": 0, "efficiency_of_an_ideal_solar_cell_0.5_μm_thick_by_direct_absorption_percent": 0.1}, "structure": {"cell": {"a": 7.648, "b": 6.957, "c": 10.368, "beta": 115.69}, "sites": [["Cs", "4e", 0.3632, 0.2193, 0.8347], ["Cr", "2a", 0, 0, 0], ["H", "4e", 0.1755, 0.6, 1.0022], ["H", "4e", 0.2221, 0.6996, 0.7661], ["F", "4e", 0.02, 0.7446, 0.4454], ["F", "4e", 0.047, 0.5876, 0.6834], ["F", "4e", 0.2564, 0.0314, 0.0605], ["F", "4e", 0.2779, 0.5072, 0.0378], ["F", "4e", 0.3436, 0.7335, 0.3195]], "relaxed_in": "r²SCAN+U (U = 1 eV on Cr)", "starting_structure": "a calculated one from the Materials Project"}, "ground_state": {"method": "r²SCAN+U", "program": "dft", "energy_above_hull_meV_per_atom": 0, "magnetic_order": "ferromagnetic", "kind_of_order_is_decided_in_this_method": false}, "notes_on_the_results": {"notes": ["Every transition is moved up by 2.02 eV, which makes the least direct gap 3.34 eV, as in HSE06. That is also its band gap, to within 0.02 eV.", "The transition across r²SCAN+U's least direct gap, at a point near k = (0, 0.28, 0), is forbidden or nearly so: its Kane energy 2|p|²/m is under 0.01 eV. No transition at that point up to 3.0 eV higher has a mean Kane energy of 1 eV.", "Direct absorption that is under 1 per μm, but can still matter in a thick piece, begins at the least direct gap of 3.34 eV.", "Some polarisation reaches 1 per μm at 5.04 eV, and at 5.26 eV all of them do, a spread of 0.22 eV. The first polarisation lies along b and the last along c, 90° apart.", "Up to 10 eV, the mean ε₂, smoothed, has peaks of 0.89 at 5.5 eV, 0.54 at 6.9 eV, 1.3 at 8.2 eV and 2.0 at 9.3 eV.", "The shift exceeds the gap that it corrects, so the strength of the absorption near the edge is uncertain. Where that absorption is strong, the index is uncertain too, even at long wavelengths. In a magnet one shift for all transitions is crude, and those within an ion's own shell, which colour many such crystals, are missing.", "The remaining notes are on the crystal's structure and ground state.", "The magnetic order is undecided, since the lowest states are too close to rank with confidence."]}, "run_times": {"this_property": ["HSE06 single point with band energies (34 atoms, 18 k-points, bands at 7 k-points, spin-polarised): 2.9 min on 16 vCPUs (AMD EPYC).", "r²SCAN+U single point with independent-particle optics, 2 runs (34 atoms, 80 k-points, spin-polarised): 73 s (1 k-point for the optics, 54 empty bands) and 28 min (115 empty bands) on 16 vCPUs (AMD EPYC).", "Together these used 8.5 vCPU-hours."]}}